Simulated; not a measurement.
{"formula": "BaSr3O4", "space_group": "Cmmm", "property": "Raman spectrum", "method": {"name": "harmonic modes at Γ, from force constants, Born charges and Raman tensors by perturbation theory in r²SCAN, with Placzek's formula for a powder's areas at 532 nm and 300 K, off resonance", "program": "The DFT code, with our own scripts for the modes, their symmetries and their areas", "known_error": "In our tests on 40 insulators, half of 110 measured Raman lines were met within 1.4%, and nine in ten within 7%; the line of largest area was the one that is measured strongest in 8 of 10 crystals (whose spectra we took from memory), and no efficiency was set against a measured one."}, "notes": ["Strongest means of largest area. Widths aren't calculated, and a narrow line may stand taller.", "Only a few kinds of bond are examined in naming a mode's motion, so it may also stretch others.", "The remaining notes are on the crystal's structure and ground state.", "The gap in r²SCAN is typically 20 to 30% too narrow, by our tests."], "caution": "The crystal's structure or ground state is in some doubt; see the notes after the results.", "structure": {"cell": {"a": 7.45, "b": 10.521, "c": 3.715}, "sites": [["Ba", "2a", 0, 0, 0], ["Sr", "2b", 0.5, 0, 0], ["Sr", "4f", 0.25, 0.25, 0.5], ["O", "4h", 0.261, 0, 0.5], ["O", "4i", 0, 0.255, 0]], "relaxed_in": "r²SCAN", "starting_structure": "a calculated one from the Alexandria database"}, "values": {"lines_allowed_by_symmetry": 6, "strongest_line_cm-1": 442, "strongest_line_percent_of_area": 58, "strongest_line_efficiency_1e-9_per_cm_per_sr": 8.2, "total_efficiency_1e-9_per_cm_per_sr": 14, "lines": [{"frequency_cm-1": 220, "symmetry": "B1g", "area_percent_of_strongest": "<1", "kinetic_energy_and_motion": "O 100%; stretches Sr–O"}, {"frequency_cm-1": 228, "symmetry": "B3g", "area_percent_of_strongest": "<1", "kinetic_energy_and_motion": "O 100%; stretches Sr–O"}, {"frequency_cm-1": 283, "symmetry": "B2g", "area_percent_of_strongest": 35, "kinetic_energy_and_motion": "O 100%"}, {"frequency_cm-1": 291, "symmetry": "Ag", "area_percent_of_strongest": 33, "kinetic_energy_and_motion": "O 100%; stretches Ba–O and Sr–O"}, {"frequency_cm-1": 396, "symmetry": "B1g", "area_percent_of_strongest": 3, "kinetic_energy_and_motion": "O 100%; stretches Sr–O"}, {"frequency_cm-1": 442, "symmetry": "Ag", "area_percent_of_strongest": 100, "kinetic_energy_and_motion": "O 100%; stretches Ba–O and Sr–O"}], "optical_modes_by_where_symmetry_allows_them": {"Raman": "2Ag + 2B1g + B2g + B3g", "infrared": "4B1u + 5B2u + 5B3u", "neither Raman nor infrared": "Au"}, "mean_electronic_permittivity": 3.63}, "ground_state": {"method": "r²SCAN", "program": "dft", "energy_above_hull_meV_per_atom": 26, "magnetic_order": "none"}, "notes_on_the_results": {"notes": ["In the vibration at 442 cm⁻¹, with the largest move of an atom taken as 0.1 Å, the first-order changes of length include 0.00 to +0.07 Å for Sr–O (2.57 to 2.63 Å long, and changing most at 2.58) and −0.07 Å for Ba–O (2.68 to 2.69 Å long).", "For the three strongest lines, the sites with at least 15% of the kinetic energy are: O1 (64%) and O2 (36%) in the Ag line at 442 cm⁻¹; O1 (100%) in the B2g line at 283 cm⁻¹; O2 (64%) and O1 (36%) in the Ag line at 291 cm⁻¹. An element's sites are numbered in the structure's order.", "A separate calculation of its harmonic spectrum, by frozen waves, found no imaginary mode at its own wavevectors.", "The remaining notes are on the crystal's structure and ground state.", "Learned potentials relaxed some other structures of this formula and put them higher, and DFT didn't calculate them, so one may still be lower."]}, "run_times": {"this_property": ["r²SCAN DFPT Γ-point phonons, permittivity and Born charges with their ground state (8 atoms, 54 k-points, further k-points of its own for the field's response): 15 s on 16 vCPUs (AMD EPYC).", "r²SCAN DFPT Raman tensors and χ⁽²⁾ with their ground state (8 atoms, 45 k-points, 225-point k-mesh for the density and further k-points of its own for the field's response): 29 s on 16 vCPUs (AMD EPYC).", "Together these used 12 vCPU-minutes."]}}